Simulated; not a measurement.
{"formula": "Y2MgIr4Ge3", "space_group": "P-4m2", "property": "Mössbauer parameters", "of": {"nucleus": "193Ir"}, "method": {"name": "r²SCAN", "program": "dft", "known_error": "These runs use's own PAW data, which differ from the ground state's."}, "notes": ["Spin–orbit coupling is left out, which can move the gradients at and beside Ir. In our tests it moved some heavy elements' by next to nothing, and Bi's in Bi₂Se₃ by over half."], "structure": {"cell": {"a": 4.093, "c": 10.723}, "sites": [["Y", "2g", 0, 0.5, 0.2588], ["Mg", "1a", 0, 0, 0], ["Ir", "1c", 0.5, 0.5, 0.5], ["Ir", "1d", 0, 0, 0.5], ["Ir", "2g", 0, 0.5, 0.8532], ["Ge", "1b", 0.5, 0.5, 0], ["Ge", "2g", 0, 0.5, 0.6277]], "relaxed_in": "r²SCAN", "starting_structure": "a calculated one from the Alexandria database"}, "values": {"sites": {"Ir1": {"isomer_shift_mm_per_s": -0.43, "quadrupole_splitting_mm_per_s": 2.32, "Vzz_1e21_V_per_m2": 15.0, "asymmetry": 0, "Vzz_axis": "along c"}, "Ir2": {"isomer_shift_mm_per_s": -0.44, "quadrupole_splitting_mm_per_s": 1.96, "Vzz_1e21_V_per_m2": 12.7, "asymmetry": 0, "Vzz_axis": "along c"}, "Ir3": {"isomer_shift_mm_per_s": 1.06, "quadrupole_splitting_mm_per_s": 3.43, "Vzz_1e21_V_per_m2": 20.9, "asymmetry": 0.62, "Vzz_axis": "at right angles to c"}}, "mean_isomer_shift_mm_per_s": 0.31}, "ground_state": {"method": "r²SCAN", "program": "dft", "energy_above_hull_meV_per_atom": 52, "magnetic_order": "none"}, "notes_on_the_results": {"notes": ["The parameters are for atoms at rest. Velocities are for the γ ray of 73 keV. The splitting has the sign of eQVzz, for the ground level's tabulated quadrupole moment Q of +751 mb (Stone, IAEA, INDC(NDS)-0833, 2021). A site's number counts its element's sites in the structure's order.", "By Löwdin's projections in the DFT code, Ir1's d orbitals hold 8.11 electrons, and dxy + dx²−y² − (dxz + dyz)/2 − dz² is −0.15, with z along the axis of Vzz; Ir2's d orbitals hold 8.10 electrons, and dxy + dx²−y² − (dxz + dyz)/2 − dz² is −0.13, with z along the axis of Vzz; Ir3's d orbitals hold 8.35 electrons, and dxy + dx²−y² − (dxz + dyz)/2 − dz² is −0.18, with z along the axis of Vzz. These counts move charge from anions to cations, so they compare only between sites with like neighbours, and to about 0.03 electron. A positive imbalance makes Vzz more positive, but uneven p orbitals, which aren't counted, often outweigh it.", "The isomer shift is against Ir metal, from the density at the nucleus by a straight line that is fitted to the measured shifts of 7 sites. So few sites make the known error itself unsure, and five of them are complex ions, which we calculated in salts of our own choice."]}, "run_times": {"this_property": ["r²SCAN single point with electric field gradients (10 atoms, 2,250 k-points): 1.7 min on 4 vCPUs (Intel Xeon).", "r²SCAN single point with electric field gradients on a coarser k-mesh as a check (10 atoms, 968 k-points): 66 s on 4 vCPUs (Intel Xeon).", "r²SCAN single point (10 atoms, 486 k-points): 38 s on 4 vCPUs (Intel Xeon).", "Together these used 14 vCPU-minutes."]}}